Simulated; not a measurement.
{"formula": "Ba2Sr2PdAu2", "space_group": "C2/m", "property": "Mössbauer parameters", "of": {"nucleus": "197Au"}, "method": {"name": "r²SCAN", "program": "dft", "known_error": "Those of linear gold(I) were 11 to 38% too small, and those of square-planar gold(III) up to 1.9 mm/s off, most of all where the measured one is near zero."}, "notes": ["Spin–orbit coupling is left out, which can move the gradients at and beside Au. In our tests it moved some heavy elements' by next to nothing, and Bi's in Bi₂Se₃ by over half.", "The line was fitted to shifts from −1.47 to +2.45 mm/s, so one outside that range may be further off."], "structure": {"cell": {"a": 15.399, "b": 4.363, "c": 8.557, "beta": 117.38}, "sites": [["Ba", "4i", 0.4639, 0, 0.23], ["Sr", "4i", 0.2147, 0, 0.2791], ["Pd", "2a", 0, 0, 0], ["Au", "4i", 0.1133, 0, 0.5424]], "relaxed_in": "r²SCAN", "starting_structure": "a calculated one from the Alexandria database"}, "values": {"sites": {"Au": {"isomer_shift_mm_per_s": null, "quadrupole_splitting_mm_per_s": -0.92, "Vzz_1e21_V_per_m2": -8.66, "asymmetry": 0.05, "Vzz_axis": "towards a neighbouring Au"}}}, "ground_state": {"method": "r²SCAN", "program": "dft", "energy_above_hull_meV_per_atom": 58, "magnetic_order": "none"}, "notes_on_the_results": {"notes": ["The parameters are for atoms at rest. Velocities are for the γ ray of 77.3 keV. The splitting has the sign of eQVzz, for the ground level's tabulated quadrupole moment Q of +547 mb (Stone, IAEA, INDC(NDS)-0833, 2021).", "At Au the isomer shift comes out as +7.38 mm/s.", "By Löwdin's projections in the DFT code, Au's d orbitals hold 9.72 electrons, and dxy + dx²−y² − (dxz + dyz)/2 − dz² is +0.01, with z along the axis of Vzz. These counts move charge from anions to cations, so they compare only between sites with like neighbours, and to about 0.03 electron. A positive imbalance makes Vzz more positive, but uneven p orbitals, which aren't counted, often outweigh it.", "The isomer shift is against a source in Pt, from the density at the nucleus by a straight line that is fitted to the measured shifts of 12 sites. It misses those by nearly a fifth of their range, so the shift isn't given as a value."]}, "run_times": {"this_property": ["r²SCAN single point with electric field gradients (7 atoms, 1,600 k-points): 55 s on 16 vCPUs (Intel Xeon).", "r²SCAN single point with electric field gradients on a coarser k-mesh as a check (7 atoms, 864 k-points): 2.8 min on 4 vCPUs (Intel Xeon).", "r²SCAN single point (7 atoms, 384 k-points): 17 s on 16 vCPUs (AMD EPYC).", "Together these used 30 vCPU-minutes."]}}